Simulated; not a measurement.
{"formula": "MgCd4S5", "space_group": "I-4", "property": "self-trapping of a carrier as a small polaron", "of": {"carrier": "hole"}, "method": {"name": "r²SCAN+rVV10 supercell at one k-point, searched from several distortions in PBEsol, with the carrier's self-interaction avoided by taking its energy from an orbital of the distorted, neutral cell and its forces from a run with a twentieth of it, and corrected for the cell's size", "program": "VASP 6.6.1, with our DFT code for the permittivities, and pydefect 0.10.1 for the correction", "known_error": "In 34 cases in oxides and halides, of which only three were free holes, it agreed with measurement on whether a carrier traps itself."}, "notes": ["The remaining notes are on the crystal's structure and ground state.", "The gap in r²SCAN+rVV10 is typically 20 to 30% too narrow, by our tests."], "caution": "Some of these results are doubtful; see the notes after them.", "values": {"trapping_energy_eV": 0.0}, "structure": {"cell": {"a": 9.181, "c": 5.81}, "sites": [["Mg", "2a", 0, 0, 0], ["Cd", "8g", 0.1005, 0.2981, 0.5008], ["S", "2c", 0, 0.5, 0.25], ["S", "8g", 0.0966, 0.8053, 0.7585]], "relaxed_in": "r²SCAN+rVV10", "starting_structure": "a calculated one, made by putting other elements into a structure from the Materials Project or the Crystallography Open Database and relaxing it with the learned potential PET-OMat"}, "ground_state": {"method": "r²SCAN+rVV10", "program": "our DFT code", "energy_above_hull_meV_per_atom": 14, "magnetic_order": "none"}, "notes_on_the_results": {"notes": ["The supercell has 50 atoms, and its images lie 10.9 Å apart. In that cell, at one mean-value k-point, away from Γ, VASP relaxed four starting distortions with PBEsol, and then with r²SCAN+rVV10 the lowest that stayed localised and the likeliest that didn't. In r²SCAN+rVV10, at that k-point, the undistorted cell's highest filled orbital is 80% on S and 19% on Cd, counting only what lies within spheres about the atoms.", "No self-trapped hole was found. Held on a single S (one with 3 Cd and 1 Mg neighbours), it costs 0.35 eV more than a free hole at the valence-band top, and is on the verge of spreading out. So the trapping energy is given as 0. A large polaron, wider than the cell, isn't ruled out.", "A starting distortion around a single atom was calculated for S, and for no other element. The valence-band top is mixed with Cd's 4d levels, which r²SCAN+rVV10 puts too high. That favours a free hole, so a hole that would trap itself may have been missed."]}, "run_times": {"this_property": ["Our DFT code, r²SCAN single point, 2 runs (10 atoms): 8 s (45 k-points) and 16 s (160 k-points) on 4 vCPUs (AMD EPYC).", "Our DFT code, r²SCAN single point with band energies, 2 runs (10 atoms, 45 k-points): 8 s (bands at 3 k-points) and 15 s (bands at 42 k-points) on 4 vCPUs (AMD EPYC).", "Our DFT code, r²SCAN DFPT Γ-point phonons, permittivity and Born charges with their ground state (10 atoms, 81 k-points, further k-points of its own for the field's response): 50 s on 16 vCPUs (AMD EPYC).", "pydefect, finite-size charge corrections, 4 runs: 3 s each on 4 vCPUs (AMD EPYC), summing to 12 s."]}}